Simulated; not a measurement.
{"formula": "C20H30N10P2PtS2", "space_group": "P-1", "property": "relaxed structure and formation energy", "method": {"name": "r²SCAN+rVV10", "program": "dft", "known_error": "On molecular and organic crystals with hydrogen in our tests, none with a Hubbard U, it put 14 formation energies 0.1 eV per atom below their measured enthalpies, and made volumes 5% too small, on average. Its competing phases and elements may have used any of our builds. Put on one zero, their energies agreed within 0.13 meV per atom in nine of ten, but about one magnetic run in fifty ended in another state."}, "notes": ["The values with spin–orbit coupling rest on a further run, with no atom moved. All the others leave it out.", "The hull is built from a list of measured and predicted phases of these elements, in the same method. Most of those were relaxed by a learned potential and then loosely by DFT, which in a few left the potential's cell as it was.", "In our tests the cohesive energies of 22 transition metals missed by 0.4 eV per atom on average, and a compound carries its elements' errors in proportion.", "The formation energy leaves out zero-point energy, which matters with so much hydrogen.", "The cohesive energy is relative to free atoms, and not to free molecules.", "An organic compound can lie far above the hull and still keep, since its bonds change only over high barriers.", "The groups are judged by their atoms' distances, and leave out bonds to metals.", "A label such as C1 counts that element's sites, in the structure's order.", "Our list of phases has no other structure of this formula, so none was compared.", "In a crystal of molecules, the gap in r²SCAN+rVV10 was typically 35 to 45% narrower than by G₀W₀ in our tests."], "values": {"formation_energy_eV_per_atom": -0.039, "energy_above_hull_meV_per_atom": 240, "cohesive_energy_eV_per_atom": 4.52, "band_gap_eV": 2.67, "gap_is_direct": true, "least_direct_gap_eV": 2.67, "density_g_per_cm3": 2.04, "volume_Å3_per_atom": 9.17, "magnetic_order": "none", "formation_energy_with_spin_orbit_eV_per_atom": -0.038, "band_gap_with_spin_orbit_eV": 2.64, "least_direct_gap_with_spin_orbit_eV": 2.64, "covalent_groups_of_non_metals_per_formula_unit": {"C6H12N3P": 2, "C4H3N2S": 2}, "dimensions_of_bonding": 0, "is_polar": false, "nearest_neighbours_Å": {"C–H": 1.08, "C–N": 1.33, "C–S": 1.74, "C–P": 1.85, "Pt–P": 2.28}, "neighbours": {"Pt": "2 P at 2.28 Å and 2 S at 2.33 Å [PtP₂S₂ square, angles 87 to 93°]", "C1, C3 and C7": "2 H at 1.09 to 1.10 Å (108 to 109° apart), 1 N at 1.47 Å and 1 P at 1.85 Å (N–C–P 111 to 112°)", "C2, C5 and C8": "2 H at 1.09 to 1.10 Å (109° apart) and 2 N at 1.46 to 1.47 Å (N–C–N 114°)", "C4": "2 N at 1.34 and 1.35 Å (126° apart) and 1 S at 1.74 Å", "C6 and C9": "1 H at 1.09 Å, 1 N at 1.33 to 1.34 Å and 1 C at 1.39 Å (N–C–C 122 to 123°)", "C10": "1 H at 1.08 Å and 2 C at 1.39 Å (C–C–C 116°)", "P": "3 C at 1.85 Å and 1 Pt at 2.28 Å", "N1, N3 and N5": "3 C at 1.46 to 1.47 Å", "N2 and N4": "2 C at 1.33 to 1.35 Å (116 to 117° apart)", "H1, H2, H3, H4, H5, H6, H7, H8, H9, H10, H11, H12, H13, H14 and H15": "1 C at 1.08 to 1.10 Å", "S": "1 C at 1.74 Å and 1 Pt at 2.33 Å (C–S–Pt 110°)"}, "lowest_mixture_of_other_formulas": [{"formula": "C", "share_of_atoms": 0.308}, {"formula": "NH3", "space_group": "P2_13", "share_of_atoms": 0.287, "formation_energy_eV_per_atom": -0.365, "structure_is_from": "the Materials Project"}, {"formula": "(NH4)2S", "space_group": "Fm-3m", "share_of_atoms": 0.282, "formation_energy_eV_per_atom": -0.377, "structure_is_from": "OQMD"}, {"formula": "P3N9H12", "space_group": "P2_1/c", "share_of_atoms": 0.082, "formation_energy_eV_per_atom": -0.457, "structure_is_from": "the Materials Project"}, {"formula": "PtP2", "space_group": "Pa-3", "share_of_atoms": 0.031, "formation_energy_eV_per_atom": -0.797, "structure_is_from": "the Materials Project"}, {"formula": "PtS", "space_group": "P4_2/mmc", "share_of_atoms": 0.01, "formation_energy_eV_per_atom": -0.518, "structure_is_from": "the Materials Project"}], "energy_above_that_mixture_meV_per_atom": 240}, "structure": {"cell": {"a": 6.222, "b": 10.017, "c": 11.081, "alpha": 65.35, "beta": 83.03, "gamma": 71.75}, "sites": [["Pt", "1a", 0, 0, 0], ["C", "2i", 0.0298, 0.6102, 0.1128], ["C", "2i", 0.0644, 0.5394, 0.6628], ["C", "2i", 0.1325, 0.2779, 0.6885], ["C", "2i", 0.1657, 0.8996, 0.7428], ["C", "2i", 0.3074, 0.4743, 0.8424], ["C", "2i", 0.3071, 0.858, 0.5584], ["C", "2i", 0.4147, 0.2006, 0.8992], ["C", "2i", 0.4445, 0.3809, 0.6739], ["C", "2i", 0.4515, 0.1805, 0.274], ["C", "2i", 0.4734, 0.1811, 0.3968], ["P", "2i", 0.1238, 0.2071, 0.8717], ["N", "2i", 0.0716, 0.5118, 0.8034], ["N", "2i", 0.127, 0.8941, 0.6285], ["N", "2i", 0.214, 0.4142, 0.6289], ["N", "2i", 0.3702, 0.8617, 0.7965], ["N", "2i", 0.4625, 0.3461, 0.8149], ["H", "2i", 0.0364, 0.6942, 0.3508], ["H", "2i", 0.0225, 0.6293, 0.0085], ["H", "2i", 0.1085, 0.4426, 0.3644], ["H", "2i", 0.1146, 0.6433, 0.6043], ["H", "2i", 0.2068, 0.5791, 0.1413], ["H", "2i", 0.2453, 0.1855, 0.6626], ["H", "2i", 0.2718, 0.8633, 0.4624], ["H", "2i", 0.3151, 0.446, 0.9487], ["H", "2i", 0.2854, 0.2129, 0.231], ["H", "2i", 0.3649, 0.5758, 0.7867], ["H", "2i", 0.3269, 0.2077, 0.4552], ["H", "2i", 0.4427, 0.1737, 1.0035], ["H", "2i", 0.4445, 0.7166, 0.3457], ["H", "2i", 0.4685, 0.8914, 0.1253], ["H", "2i", 0.5026, 0.4822, 0.6168], ["S", "2i", 0.0836, 0.0334, 0.1828]], "relaxed_in": "r²SCAN+rVV10", "before_relaxation": {"source": "a measured one from the Crystallography Open Database", "space_group": "P-1", "cell": {"a": 6.271, "b": 10.186, "c": 11.126, "alpha": 66.21, "beta": 82.43, "gamma": 72.39}, "sites": [["Pt", "1a", 0, 0, 0], ["C", "2i", 0.0373, 0.6209, 0.1058], ["C", "2i", 0.06, 0.528, 0.671], ["C", "2i", 0.135, 0.2704, 0.6939], ["C", "2i", 0.1604, 0.903, 0.74], ["C", "2i", 0.294, 0.4709, 0.8466], ["C", "2i", 0.298, 0.8551, 0.5597], ["C", "2i", 0.4073, 0.203, 0.901], ["C", "2i", 0.436, 0.3793, 0.6772], ["C", "2i", 0.4633, 0.1765, 0.277], ["C", "2i", 0.483, 0.1837, 0.3986], ["P", "2i", 0.1227, 0.2038, 0.8744], ["N", "2i", 0.0614, 0.5006, 0.8097], ["N", "2i", 0.1217, 0.8951, 0.6287], ["N", "2i", 0.2098, 0.4091, 0.6337], ["N", "2i", 0.361, 0.8682, 0.7935], ["N", "2i", 0.4519, 0.3472, 0.8166], ["H", "2i", 0.0119, 0.7103, 0.3388], ["H", "2i", 0.0342, 0.6337, 0.0148], ["H", "2i", 0.091, 0.4567, 0.3531], ["H", "2i", 0.102, 0.6197, 0.6206], ["H", "2i", 0.1921, 0.596, 0.1297], ["H", "2i", 0.2378, 0.1932, 0.6682], ["H", "2i", 0.2752, 0.8526, 0.4798], ["H", "2i", 0.2979, 0.4475, 0.9401], ["H", "2i", 0.3208, 0.2044, 0.2437], ["H", "2i", 0.3423, 0.5607, 0.8005], ["H", "2i", 0.359, 0.2122, 0.4476], ["H", "2i", 0.4234, 0.1843, 0.9924], ["H", "2i", 0.4673, 0.7049, 0.3414], ["H", "2i", 0.4841, 0.8768, 0.1187], ["H", "2i", 0.4915, 0.4653, 0.6262], ["S", "2i", 0.0888, 0.0305, 0.1822]]}}, "measured": ["Measured at 173 K: a = 6.271 Å, b = 10.186 Å, c = 11.126 Å, α = 66.21°, β = 82.43° and γ = 72.39° (Inorganic Chemistry, 2008; COD 4305172). The relaxed volume is 3.8% smaller. In the measured cell, the relaxed fractional coordinates put every atom but H within 0.14 Å of its measured place, and every H within 0.27 Å. A measured place of H is often rough, above all where it was found with X-rays, which hardly see H and put it too near the atom that it is bonded to."], "notes_on_the_results": {"notes": ["DFT reaches this structure both by itself and after a learned potential has taken the relaxation's first steps. No distortion of lower symmetry was looked for, except any that an order of spins or orbitals brings, so the crystal may be unstable against one.", "The strongest bonds, judged by their lengths, form separate PtC₂₀P₂N₁₀H₃₀S₂ groups, and the shortest contact between those is H–H at 2.18 Å. Between atoms other than H it is N–N at 3.01 Å.", "The formation energy is relative to fcc Pt, graphite, black P (measured enthalpies usually start from red P or else from white P, which lies higher), N₂ molecules, H₂ molecules and orthorhombic S₈.", "No moments survive from a start with parallel spins.", "The band gap is direct, at the zone-boundary point k = (0.5, 0, 0). The conduction bands are as low at a point near k = (0.36, −0.06, 0.25), to within 0.01 eV. Here k is in the reciprocal axes of the conventional cell."]}, "run_times": {"relaxation_and_ground_state": ["The learned potential PET-MAD, first guess at the structure, which DFT may not use (65 atoms): 36 s on 4 vCPUs (Intel Xeon).", "r²SCAN+rVV10 single point, 3 runs (65 atoms): from 4 s (12 k-points) to 34 s (24 k-points, spin-polarised) on 16 vCPUs, summing to 64 s.", "r²SCAN+rVV10 relaxation, 4 runs (65 atoms): from 17 s (12 k-points, 11 steps) to 89 s (18 k-points, 17 steps) on 16 vCPUs, summing to 3.1 min.", "r²SCAN+rVV10 single point with band energies, 2 runs (65 atoms, 24 k-points): 9 s (bands at 31 k-points) and 13 s (bands at 54 k-points) on 16 vCPUs (AMD EPYC).", "r²SCAN+rVV10+SOC single point with band energies (65 atoms, 12 k-points, bands at 12 k-points): 16 s on 16 vCPUs (AMD EPYC).", "Together these used 79 vCPU-minutes."]}}